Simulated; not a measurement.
{"material": "amorphous Si₅₃B₂₅Sr₂₂ oxynitride with 42% N", "nominal_atomic_percent": {"B": 10.56, "N": 24.26, "O": 33.5, "Si": 22.38, "Sr": 9.29}, "how_its_cells_were_made": "The learned potential PET-MAD-S 1.6 cooled 6 melts of about 102 atoms (starting temperature 3900 to 4400 K) at 110 to 120 K/ps, with its pressure corrected to DFT's, to 45% of their starting temperature, and then to 300 K in a few ps. VASP, in r²SCAN+rVV10 without spin, then relaxed each glass's atoms and volume at 0 K. Springs kept the hot anions from pairing. So fast a quench leaves more disorder than a real glass has, and the composition may really crystallise or unmix.", "caution": "Some of these results are doubtful; see the notes after them.", "cells": 6, "density": {"method": "The volume that VASP's r²SCAN+rVV10 gave after the learned potential's quench.", "known_error": "It was 4% from the measured density (root mean square) in 45 oxide glasses and dense films.", "g_per_cm3": 3.04}, "thermal_conductivity": {"method": "Calculated by the harmonic theory of Allen and Feldman, in r²SCAN+rVV10 without spin, by our plane-wave PAW DFT code. That relaxed each cell's atoms again at its volume, to 0.003 eV/Å, and found its force constants by perturbation theory, at 500 eV and Γ. They were interpolated to 4×4×4 wavevectors, with the long-ranged forces of the Born charges. A mode's diffusivity sums its couplings to the others by the heat flux, and we gave that sum's delta function a Gaussian's standard deviation of 1.5 to 1.6 meV, which is four spacings of the lower half of the modes. The modes have Bose–Einstein statistics, and the structure is frozen at every temperature. Anharmonicity, the long free paths of sound waves, any electrons' heat and a film's interfaces are left out.", "known_error": "It usually reads low, and it failed its check on films. For about 55 bulk oxide glasses at room temperature, it gave a median 0.8 of the measured value, and 0.65 to 1.1 for eight in ten. About a quarter of those were measured as diffusivities, which we multiplied by our own heat capacities. For 19 oxide and nitride films the median was 0.8 too, but that range was 0.5 to 1.6, and it predicted the changes between one laboratory's films no better than assuming none. In–Zn and In–Ga–Zn oxides read 0.45 to 0.75, and no oxide of Hf or Zr could be checked. Other temperatures are nearly unchecked, and the cold values can be much lower still, as Si₃N₄'s was at 100 K.", "numerical_tests": "In tests on three to fourteen oxide cells each, other k-points, a higher cutoff or HSE06 moved the value at 300 K by under 2%. Twice the atoms moved Al₂O₃'s by 2%, and SiO₂'s by −1 ± 8%. VASP's force constants, with our own sum, agreed within 3% in two cells.", "at_300_k_w_per_m_k": 0.704, "its_standard_error_over_the_cells": 0.01, "by_cell_at_300_k_w_per_m_k": {"1": 0.666, "2": 0.682, "3": 0.721, "4": 0.731, "5": 0.731, "6": 0.694}, "thermal_diffusivity_at_300_k_mm2_per_s": 0.375, "by_temperature_w_per_m_k": {"100 K": 0.347, "150 K": 0.482, "200 K": 0.579, "250 K": 0.65, "300 K": 0.704, "400 K": 0.779, "500 K": 0.825, "600 K": 0.855}}, "minimum_thermal_conductivity": {"method": "Cahill and Pohl's formula, for comparison, with the speeds of sound from Voigt's averages of VASP's r²SCAN+rVV10 elastic constants. For those a learned potential proposed how the ions follow a strain.", "known_error": "For about 75 oxides and nitrides, the value at 300 K was a median 1.0 times the measured one, and 0.7 to 1.6 for eight in ten. Such cells' Young's moduli average about a fifth under the measured ones, so the speeds are probably a tenth low.", "longitudinal_and_transverse_speeds_km_per_s": [5.96, 3.33], "at_300_k_w_per_m_k": 1.1, "at_high_temperature_w_per_m_k": 1.3}, "thermodynamics": {"method": "Our harmonic sums over the same r²SCAN+rVV10 modes of our DFT code, at constant volume.", "known_error": "They weren't checked against measurements. They leave out anharmonicity, expansion, the glass transition and the configurational entropy.", "heat_capacity_j_per_g_k": {"100 K": 0.234, "150 K": 0.355, "200 K": 0.458, "250 K": 0.545, "300 K": 0.618, "400 K": 0.73, "500 K": 0.806, "600 K": 0.858}, "vibrational_entropy_at_300_k_j_per_k_and_mole_of_atoms": 14.9, "zero_point_energy_mev_per_atom": 103.0}, "vibrations": {"method": "Our sums over the same harmonic r²SCAN+rVV10 modes and Allen–Feldman diffusivities of our DFT code, with the cells pooled. A participation ratio is 1 where all atoms share a mode's energy equally.", "known_error": "They weren't checked against measurements. In four cells of various glasses, VASP's wavenumbers agreed within about 5 cm⁻¹ (root mean square). So small a cell describes the lowest band poorly, and overstates a localised mode's participation ratio.", "columns": ["per cent of the modes", "their mean diffusivity in mm²/s", "per cent of the conductivity at 300 K", "their mean participation ratio at Γ", "per cent of the infrared intensity at Γ, by the Born charges of every cell"], "by_wavenumber_per_cm": {"0 to 100": [7.0, 0.603, 18.5, 0.14, 0.6], "100 to 200": [13.3, 0.488, 27.4, 0.3, 2.1], "200 to 300": [11.6, 0.404, 18.4, 0.4, 1.7], "300 to 400": [10.8, 0.363, 13.8, 0.41, 2.9], "400 to 500": [10.0, 0.33, 10.1, 0.4, 6.0], "500 to 600": [7.4, 0.202, 3.9, 0.3, 4.0], "600 to 700": [6.6, 0.184, 2.5, 0.25, 4.1], "700 to 800": [6.9, 0.173, 2.0, 0.25, 8.1], "800 to 900": [5.8, 0.143, 1.1, 0.18, 12.4], "900 to 1000": [6.2, 0.175, 1.1, 0.16, 17.6], "1000 to 1100": [5.4, 0.171, 0.7, 0.13, 12.3], "1100 to 1200": [3.6, 0.143, 0.3, 0.09, 8.2], "1200 to 1300": [2.2, 0.09, 0.1, 0.06, 5.1], "1300 to 1400": [1.4, 0.095, 0.0, 0.04, 5.1], "1400 to 1500": [0.9, 0.073, 0.0, 0.03, 3.5], "1600 to 1700": [0.1, 0.095, 0.0, 0.02, 0.4], "1800 to 1900": [0.6, 0.035, 0.0, 0.02, 3.6], "1900 to 2000": [0.4, 0.036, 0.0, 0.02, 2.4]}}, "dielectric_response": {"method": "Perturbation theory in r²SCAN+rVV10 by our DFT code, on a shifted 2×2×2 mesh, with the ions' part from the harmonic modes at Γ. One soft mode can dominate that part in a cell, so these are medians over every cell.", "known_error": "These weren't themselves checked against measurements. In 356 oxide cells both constants were a median 2% above those of a method in VASP, whose static constant erred by about 25% against measured oxides. That one was 1.6 to 1.8 times too high for five of nine films with much La or Zr, and only 0.4 to 0.6 of the four highest measured constants, those of Nb₂O₅, SrTa₂O₆, LaLuO₃ and a bismuth borate.", "electronic_dielectric_constant": 2.98, "static_dielectric_constant": 7.79, "mean_born_charges_e": {"B": 1.89, "N": -2.11, "O": -1.84, "Si": 3.12, "Sr": 2.48}}, "notes_on_the_results": {"caution": ["In these cells, as last relaxed in r²SCAN+rVV10 by our DFT code, boron has only two neighbours within 2 Å at 18 of 64 sites. The learned potential's fast quench often leaves such atoms, which a real glass needn't have. In r²SCAN+rVV10, cells with them typically have a harmonic mode at 1,800 to 2,100 cm⁻¹, which cells without them lack."]}, "run_times": ["r²SCAN+rVV10 relaxation, perturbation theory with a field and Allen–Feldman sums in our DFT code, 6 runs (99 to 104 atoms): 437 to 471 s each on 16 vCPUs (AMD EPYC)."]}